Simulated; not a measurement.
{"formula": "Ba2SrWO6", "space_group": "R-3", "property": "point defect", "of": {"defect": "N on O's site"}, "method": {"name": "HSE06 supercell at one k-point, with the atoms held where r²SCAN left them after a search in PBEsol, and corrected for its size", "program": "VASP 6.6.1, with our DFT code for the band gap and the permittivities, and pydefect 0.10.1 for the correction"}, "notes": ["Charges from +3 to −1 were calculated, in a supercell of 60 atoms whose images lie 10.4 Å apart. There, at one mean-value k-point, away from Γ, VASP relaxed 15 defect structures with PBEsol, and then, with r²SCAN, the best at each charge that the defect held. A relaxation stops, often at its first step in the second functional, once it is predicted to gain under 4 meV more in the first or 8 meV in the second, and that gain is counted. One that runs out of steps may have up to 50 meV left. The size correction (after Kumagai and Oba) uses a static permittivity of 21 to 43 by axis.", "Only the nearest neighbours are listed, so longer bonds may be left out.", "The remaining notes are on the crystal's structure and ground state.", "In a wide-gap oxide of Ti, V, Nb, Ta, Mo or W, the gap in r²SCAN is typically 0 to 15% below the measured edge of absorption, by our tests."], "caution": "Some of these results are doubtful; see the notes after them.", "structure": {"cell": {"a": 6.125, "c": 14.634}, "sites": [["Ba", "6c", 0, 0, 0.2525], ["Sr", "3a", 0, 0, 0], ["W", "3b", 0, 0, 0.5], ["O", "18f", 0.0444, 0.4612, 0.2426]], "relaxed_in": "r²SCAN", "starting_structure": "a calculated one from the Materials Project"}, "values": {"host_band_gap_eV": 4.44, "stable_charges": [3, 2, 1, -1], "transition_levels": [{"charges": "+3/+2", "above_valence_band_eV": 1.0, "below_conduction_band_eV": 3.43}, {"charges": "+2/+1", "above_valence_band_eV": 1.87, "below_conduction_band_eV": 2.57}, {"charges": "+1/-1", "above_valence_band_eV": 2.14, "below_conduction_band_eV": 2.3}]}, "ground_state": {"method": "r²SCAN", "program": "our DFT code", "energy_above_hull_meV_per_atom": 0, "magnetic_order": "none"}, "notes_on_the_results": {"notes": ["VASP then ran HSE06 on five of the defect's structures and on the perfect cell, with the atoms held. Those are the states that were stable in r²SCAN or might become so, and the hybrid hasn't tested any other charge. The valence-band top is the perfect cell's highest level, moved by r²SCAN's step from its k-point to the true top, and the gap of 4.4 eV is HSE06's by our DFT code. These values leave out spin–orbit coupling, which narrows the ground state's gap by 0.02 eV.", "As the Fermi level rises through the gap, the defect's charge goes from +3 to +2, then +1, then −1. (+3/+2) lies 1.00 eV above the valence-band top and 3.43 eV below the conduction-band bottom. (+2/+1) lies 1.87 eV above the valence-band top and 2.57 eV below the conduction-band bottom. (+1/−1) lies 2.14 eV above the valence-band top and 2.30 eV below the conduction-band bottom. It takes more than one electron at once (negative U), and there the charge 0 lies 0.35 eV higher.", "Counting from the valence-band top, the study from r²SCAN's energies, in the same gap, has (+3/+2) at 0.82 eV; (+2/+1) at 1.82 eV; (+1/−1) at 2.07 eV.", "At a charge of −1, it has 1 W at 1.81 Å, 1 Sr at 2.47 Å and 1 Ba at 2.77 Å, where O had 1 W at 1.93 Å, 1 Sr at 2.43 Å and 1 Ba at 2.70 Å. At a charge of +1, it has 1 O at 1.51 Å, 1 W at 1.93 Å and 1 Sr at 2.59 Å, where O had 1 W at 1.93 Å, 1 Sr at 2.43 Å and 1 Ba at 2.70 Å (of which 1 Ba is now 3.71 Å away), and lies 0.9 Å off the site. At a charge of +2, with one unpaired electron and 62% of the atoms' spin on one N, it has 1 O at 1.37 Å and 1 W at 2.06 Å, where O had 1 W at 1.93 Å, 1 Sr at 2.43 Å and 1 Ba at 2.70 Å (of which 1 Ba is now 3.94 Å away and 1 Sr is now 2.67 Å away), and lies 1.0 Å off the site. At a charge of +3, it has 2 O at 1.42 to 1.51 Å and 1 W at 2.00 Å, where O had 1 W at 1.93 Å, 1 Sr at 2.43 Å and 1 Ba at 2.70 Å (of which 1 Ba is now 3.40 Å away and 1 Sr is now 2.79 Å away), and lies 0.8 Å off the site, and 3 O atoms have moved 0.7 to 0.9 Å off their sites.", "In the study in r²SCAN, the last hole at a charge of +3 is bound hardly more deeply, if at all, than one that traps itself in the perfect crystal, which gains 0.90 eV with its self-interaction avoided. So it may belong or pass to the host, and that charge may not be stable. In such a compound of W, HSE06's gap may be too wide as well as too narrow, and the levels' depths err with it.", "Another form of this crystal is 1 meV per atom lower, so this one may be unstable to a distortion that this supercell can't hold."], "on_the_method": {"known_error": "Only two deep acceptors' levels were checked, which were 0.06 and 0.13 eV deeper than measured."}}, "run_times": {"this_property": ["Our DFT code, r²SCAN single point (10 atoms, 4×4×4 k-mesh): 7 s on 4 vCPUs (AMD EPYC).", "Our DFT code, HSE06 single point with band energies (10 atoms, 3×3×3 k-mesh, bands at 2 k-points): 21 s on 16 vCPUs (AMD EPYC).", "Our DFT code, r²SCAN single point with band energies (10 atoms, 5×5×5 k-mesh, bands at 4 k-points): 6 s on 4 vCPUs (AMD EPYC).", "Our DFT code, r²SCAN DFPT Γ-point phonons, permittivity and Born charges with their ground state (10 atoms, 4×4×4 k-mesh, further k-points of its own for the field's response): 17 s on 16 vCPUs (AMD EPYC).", "pydefect, finite-size charge corrections, 20 runs: 2 to 3 s each on 4 vCPUs, summing to 50 s.", "Its runs, timed or not, include those on the perfect crystal, and the semilocal search for the defect's structures."]}}